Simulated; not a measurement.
{"formula": "Yb8Si11", "space_group": "Imm2", "property": "surface energy and work function", "of": {"face": "(0 1 3)", "terminations": ["Si, with Si at 0.27 Å and YbSi at 1.15 Å beneath it as cut", "Si, with Yb at 0.63 Å and Si at 1.34 Å beneath it as cut"]}, "method": {"name": "r²SCAN on a slab", "program": "dft", "known_error": "In our r²SCAN tests, work functions were 0.2 eV too low on average and up to 0.7 (37 faces of 16 crystals), and five elements' mean surface energies within 21% of measurement; compounds' are untested."}, "notes": ["The surface stress is rough: in our test on one face of a metal, it went from 0.8 to 1.9 N/m with the mesh and the thickness.", "The cut isn't flat, but goes round some atoms.", "The slab's two sides differ, so its energy and stress are their means, and any pair of numbers is in the order of the terminations.", "The slab is bare and stoichiometric. A learned potential (PET-OMat) chose its cut and starting positions, from which r²SCAN relaxed it, with its middle held. A reconstruction may have been missed, and no other thickness was tried.", "The values leave out spin–orbit coupling.", "The remaining notes are on the crystal's structure and ground state.", "r²SCAN binds trivalent Yb too weakly, by about 0.6 eV for each Yb atom beyond its usual error, and divalent YbCl₂ by 0.4, in our tests against measurement. It also puts Yb's filled 4f levels too high, which narrows the gap of a compound of divalent Yb or closes it."], "caution": "The crystal's structure or ground state is in some doubt; see the notes after the results.", "values": {"mean_surface_energy_J_per_m2": 1.27, "work_function_eV": [4.42, 3.57], "mean_tensile_surface_stress_averaged_over_directions_N_per_m": 0.5, "outer_atoms_move_out_from_slab_middle_A": [{"Si": -0.21}, {"Si": -0.05}]}, "structure": {"cell": {"a": 4.221, "b": 7.697, "c": 23.888}, "sites": [["Yb", "2a", 0, 0, 0], ["Yb", "2a", 0, 0, 0.2723], ["Yb", "2b", 0, 0.5, 0.0038], ["Yb", "2b", 0, 0.5, 0.2759], ["Yb", "4d", 0, 0.2501, 0.871], ["Yb", "4d", 0, 0.2566, 0.1447], ["Si", "2a", 0, 0, 0.3987], ["Si", "2a", 0, 0, 0.5917], ["Si", "2a", 0, 0, 0.6897], ["Si", "2b", 0, 0.5, 0.4015], ["Si", "2b", 0, 0.5, 0.6795], ["Si", "4d", 0, 0.2474, 0.4593], ["Si", "4d", 0, 0.255, 0.7451], ["Si", "4d", 0, 0.2923, 0.5583]], "relaxed_in": "r²SCAN", "starting_structure": "a calculated one from the Materials Project", "slab": {"atoms": 38, "thickness_A": 11.1, "surface_cell": {"a": 4.22, "b": 16.75, "gamma": 82.8}}}, "ground_state": {"method": "r²SCAN", "program": "dft", "energy_above_hull_meV_per_atom": 5, "magnetic_order": "none"}, "notes_on_the_results": {"notes": ["Relaxing forms new Si–Si bonds of 2.49 Å in place of severed ones.", "The cut breaks 24.2 Yb–Si (2.95 to 3.35 Å), 5.7 Si–Si (2.37 to 2.39 Å) and 5.7 Yb–Yb (3.63 to 3.65 Å) bonds per nm², for the two new faces together.", "Another cut of this face gives 1.24 J/m², as the mean of its two sides.", "The remaining notes are on the crystal's structure and ground state.", "Spin–orbit coupling takes the ground state's density of states at the Fermi level from 0.78 to 2.35 per eV per atom. So large a change may come from a sharp peak, and is then unreliable."]}, "run_times": {"this_property": ["The learned potential PET-OMat, first guess at the structure, which DFT may not use (19 atoms): 11 s on 4 vCPUs (AMD EPYC).", "The learned potential PET-OMat, screening and relaxations of candidate slabs, 3 runs (at most 112 atoms): from 95 s (1 face) to 2.7 min (15 faces) on 16 vCPUs (Intel Xeon), summing to 6.0 min.", "r²SCAN relaxation in a fixed cell, 5 runs (cell with vacuum): from 38 s (19 atoms, 45 k-points, 4 steps) to 4.3 min (38 atoms, 27 k-points, 8 steps) on 16 vCPUs, summing to 12 min.", "r²SCAN single point, 8 runs: from 34 s (19 atoms, 104 k-points, cell with vacuum) to 4.4 min (38 atoms, 52 k-points, cell with vacuum) on 16 vCPUs (Intel Xeon), summing to 22 min.", "Together these used 11 vCPU-hours.", "These runs were for 5 cuts of its faces together."]}}